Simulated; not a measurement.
{"formula": "MnCuAu", "space_group": "I4mm", "property": "magnetocrystalline anisotropy and orbital moments", "method": {"name": "r²SCAN with spin–orbit coupling, in the projected form, by second variation, summed by tetrahedra", "program": "dft", "known_error": "On 20 ferromagnetic metals in our tests, given their measured structures and orders, it had the measured easy direction for 16 and the anisotropy constant within a factor of two for 10, but another order can reverse its sign. r²SCAN has no unique form for spins that can tilt. On 60 random magnets with small cells, in the DFT code but with smearing, older PAW data and coarser k-meshes, the spin–orbit part in its multicollinear form, which we trust less, differed from the projected form's by a median of 21%, and had the other sign for 6. In the projected form, second variation came within 10% of self-consistent runs for 56 of the 58 of those that had both."}, "notes": ["With so heavy an element, second variation can be a third off a self-consistent result.", "The anisotropy is for 0 K, and includes the dipolar energy. We haven't tested the orbital moments against measurements.", "The remaining notes are on the crystal's structure and ground state.", "r²SCAN can give a metal moments that are too large, or that the real one lacks, and can choose the wrong order.", "r²SCAN's large moments on Mn made several metals' volumes over 5% too large in our tests."], "values": {"anisotropy_constant_MJ_per_m3": -2.04, "anisotropy_energy_meV_per_magnetic_atom": -0.56, "easy_plane_at_right_angles_to": "c", "direction_is_clear_of_the_k_point_error": true, "field_that_turns_it_out_of_the_plane_T": 4.7, "spin_magnetisation_T": 1.08, "orbital_moments_μB": {"spins along c": {"Mn": 0.01, "Cu": 0.005, "Au": 0.022}, "spins along a": {"Mn": -0.003, "Cu": 0.003, "Au": 0.033}}}, "structure": {"cell": {"a": 3.238, "c": 8.386}, "sites": [["Mn", "2a", 0, 0, 0], ["Cu", "2a", 0, 0, 0.3436], ["Au", "2a", 0, 0, 0.6733]], "relaxed_in": "r²SCAN", "starting_structure": "a calculated one from the Alexandria database"}, "ground_state": {"method": "r²SCAN", "program": "dft", "energy_above_hull_meV_per_atom": 38, "magnetic_order": "ferromagnetic"}, "notes_on_the_results": {"notes": ["Spin–orbit coupling is added to the collinear state by second variation. In r²SCAN the spin moments within atomic spheres are Mn 3.99, Cu 0.03, Au 0.06 μB.", "The spins lie in the plane at right angles to c. Along c they cost 0.56 meV per magnetic atom more, so K = −2.04 MJ/m³, to within about 0.24 from the k-points and how they are summed.", "In meV per magnetic atom, the energy along a less that along c is made of −0.49 from spin–orbit coupling in second variation with smearing, −0.02 from removing the smearing and −0.05 from the dipolar fields between the atoms (without a sample's shape). Half the change in each element's spin–orbit energy is Mn +0.13, Cu +0.01, Au −0.59. That splits what two elements cause together equally between them, and would add up to the first part if second order were exact.", "Orbital moments are means over a site's atoms, projected on orthogonalised (Löwdin) atomic orbitals, in second variation, and positive where parallel to the atom's spin.", "As a magnet it has no easy axis, and so no magnetic hardness.", "The dipolar part is summed over the spin density of the run without spin–orbit coupling. It leaves out each atom's field on itself, taking an atom to be all the points that lie nearest to it.", "In its projected form, r²SCAN sees the spin density only along the direction that is being tested, so a tilt of the spins away from that direction has no exchange field.", "The finest k-mesh has 23,328 points. The directions' energies are summed on it by tetrahedra, which have no smearing but converge more slowly with the k-mesh. The density, the spin and orbital moments and the elements' shares have a Gaussian smearing of 0.1 eV. The PAW data and the cutoff, of 528 eV, are the defaults of the DFT code."]}, "run_times": {"this_property": ["r²SCAN single point (3 atoms, 864 k-points, spin-polarised): 19 s on 4 vCPUs (Intel Xeon).", "NumPy and SciPy, dipolar sum over the spin density: 1 s on 4 vCPUs (Intel Xeon).", "r²SCAN single point with force-theorem magnetic anisotropy, continued from the converged state, 2 runs (3 atoms, 864 k-points, spin-polarised): 2.4 min (6,912-point k-mesh for the non-self-consistent bands) and 5.9 min (23,328-point k-mesh for the non-self-consistent bands) on 4 vCPUs (Intel Xeon).", "Together these used 34 vCPU-minutes."]}}